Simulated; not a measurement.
{"formula": "CoAu2Zn5", "space_group": "I4/mmm", "property": "relaxed structure and formation energy", "method": {"name": "r²SCAN", "program": "dft", "known_error": "On magnetic metals in our tests, it missed measured formation enthalpies by 0.08 eV per atom and volumes by 2% on average. Its competing phases and elements may have used any of our builds. Put on one zero, their energies agreed within 0.13 meV per atom in nine of ten, but about one magnetic run in fifty ended in another state."}, "notes": ["The values with spin–orbit coupling rest on a further run, with no atom moved and the spins started along c. All the others leave it out.", "The hull is built from a list of measured and predicted phases of these elements, in the same method. Most of those were relaxed by a learned potential and then loosely by DFT, which in a few left the potential's cell as it was.", "In our tests the cohesive energies of 22 transition metals missed by 0.4 eV per atom on average, and a compound carries its elements' errors in proportion.", "The states at the Fermi level are averaged over about 0.1 eV.", "A label such as Zn1 counts that element's sites, in the structure's order.", "The formation energy is relative to ferromagnetic fcc Co (lower in r²SCAN than its usual form), fcc Au and hcp Zn.", "Our list of phases has no other structure of this formula, so none was compared.", "r²SCAN puts the magnetic metals Cr, Fe and Co too low in energy beside many of their compounds, so one that has been made can seem unstable, most of all where that element is among its competing phases. In our tests, the formation energies of CoSb, Co₂P, Zr₂Co, HfCo₂, FeGe, FeSi and Cr₃Si lay about 0.1 to 0.2 eV per atom above measured ones, but those of Pt's alloys with Cr or Fe (CrPt₃, FePt, FePt₃ and Fe₃Pt) lay about as far below.", "r²SCAN can give a metal moments that are too large, or that the real one lacks, and can choose the wrong order."], "caution": "Some of these results are doubtful; see the notes after them.", "values": {"formation_energy_eV_per_atom": -0.101, "energy_above_hull_meV_per_atom": 63, "cohesive_energy_eV_per_atom": 2.47, "band_gap_eV": 0.0, "states_at_fermi_level_per_eV_per_atom": 0.23, "unenhanced_sommerfeld_coefficient_mJ_per_K2_per_mol_of_atoms": 0.54, "density_g_per_cm3": 11.29, "volume_Å3_per_atom": 14.33, "magnetic_order": "antiferromagnetic", "kind_of_order_is_decided_in_this_method": true, "net_moment_μB_per_formula_unit": 0.0, "formation_energy_with_spin_orbit_eV_per_atom": -0.106, "band_gap_with_spin_orbit_eV": 0.0, "states_at_fermi_level_with_spin_orbit_per_eV_per_atom": 0.23, "dimensions_of_bonding": 3, "is_polar": false, "nearest_neighbours_Å": {"Co–Zn": 2.58, "Zn–Zn": 2.58, "Au–Zn": 2.66}, "neighbours": {"Co": "12 Zn (8 at 2.58 and 4 at 3.03 Å) and 2 Au at 3.01 Å", "Au": "8 Zn (4 at 2.66 and 4 at 2.80 Å), 1 Co at 3.01 Å and 4 Au at 3.04 Å", "Zn1": "8 Zn at 2.58 Å and 4 Co at 3.03 Å", "Zn2": "2 Co at 2.58 Å, 7 Zn (2 at 2.58, 1 at 2.86 and 4 at 3.03 Å) and 4 Au (2 at 2.66 and 2 at 2.80 Å)"}, "lowest_mixture_of_other_formulas": [{"formula": "AuZn3", "space_group": "Pm-3n", "share_of_atoms": 0.667, "formation_energy_eV_per_atom": -0.18, "structure_is_from": "the Materials Project"}, {"formula": "Au2Zn3", "space_group": "Cmcm", "share_of_atoms": 0.208, "formation_energy_eV_per_atom": -0.211, "structure_is_from": "Alexandria"}, {"formula": "Co", "share_of_atoms": 0.125}], "energy_above_that_mixture_meV_per_atom": 63}, "structure": {"cell": {"a": 4.282, "c": 12.502}, "sites": [["Co", "2a", 0, 0, 0], ["Au", "4e", 0, 0, 0.2408], ["Zn", "2b", 0, 0, 0.5], ["Zn", "8g", 0, 0.5, 0.1146]], "relaxed_in": "r²SCAN", "before_relaxation": {"source": "a guess, made by putting other elements into a known structure and scaling its cell", "space_group": "I4/mmm", "cell": {"a": 3.951, "c": 14.914}, "sites": [["Co", "2a", 0, 0, 0], ["Au", "4e", 0, 0, 0.2467], ["Zn", "2b", 0, 0, 0.5], ["Zn", "8g", 0, 0.5, 0.13]]}}, "notes_on_the_results": {"notes": ["DFT reaches this structure both by itself and after a learned potential has taken the relaxation's first steps. No distortion of lower symmetry was looked for, except any that an order of spins or orbitals brings, so the crystal may be unstable against one.", "The crystal's relaxation moved far from the starting structure.", "In its magnetic order, a distortion strains the crystal by up to 0.2%, which is averaged out in the structure that is given."]}, "run_times": {"relaxation_and_ground_state": ["The learned potential PET-OMat, first guess at the structure, which DFT may not use (8 atoms): 8 s on 4 vCPUs (Intel Xeon).", "r²SCAN single point, 17 runs: from 8 s (8 atoms, 400 k-points, light settings) to 35 s (8 atoms, 800 k-points, spin-polarised) on 4 vCPUs, summing to 5.3 min.", "r²SCAN single point, 8 runs (16 atoms, spin-polarised): from 14 s (200 k-points, light settings) to 43 s (420 k-points) on 16 vCPUs (AMD EPYC), summing to 3.1 min.", "r²SCAN relaxation, 6 runs (spin-polarised): from 15 s (8 atoms, 400 k-points, 6 steps) to 63 s (16 atoms, 420 k-points, 7 steps) on 16 vCPUs (AMD EPYC), summing to 3.1 min.", "r²SCAN relaxation (8 atoms, 147 k-points, spin-polarised, 6 steps): 21 s on 4 vCPUs (AMD EPYC).", "r²SCAN single point with band energies (16 atoms, 420 k-points, bands at 186 k-points, spin-polarised): 48 s on 16 vCPUs (AMD EPYC).", "r²SCAN single point with density of states (16 atoms, 90 k-points, 720-point k-mesh for the density of states, spin-polarised): 27 s on 16 vCPUs (AMD EPYC).", "r²SCAN+SOC single point with density of states (16 atoms, 90 k-points, 720-point k-mesh for the density of states): 88 s on 16 vCPUs (AMD EPYC).", "Together these used 2.8 vCPU-hours."]}}